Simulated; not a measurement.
{"material": "amorphous Fe₆₆B₂₉C₅", "nominal_atomic_percent": {"B": 29.0, "C": 5.0, "Fe": 66.0}, "how_its_cells_were_made": "The learned potential PET-OMat-S 1.0 cooled 4 melts of about 100 atoms (starting temperature 2300 to 2600 K) at 64 to 71 K/ps, with its pressure corrected to DFT's, to 45% of their starting temperature, and then to 300 K in a few ps. VASP, in r²SCAN at one k-point, with collinear spin from a ferromagnetic start, then relaxed each glass's atoms and volume at 0 K. So fast a quench leaves more disorder than a real glass has, and the composition may really crystallise or unmix.", "cell": "Number 3 of 4. One cell's values scatter about the glass's.", "atoms_in_the_cell": {"B": 28, "C": 5, "Fe": 64}, "structure": {"method": "A learned potential's quench, relaxed in r²SCAN by VASP.", "cubic_cell_side_angstrom": 9.746, "positions_angstrom": {"B": [[2.23, 3.85, 8.33], [7.04, 2.89, 5.77], [6.8, 6.97, 0.76], [8.14, 2.14, 9.37], [1.37, 6.44, 3.25], [4.63, 0.15, 5.68], [0.04, 3.53, 3.94], [6.6, 8.57, 7.11], [1.74, 2.21, 8.83], [4.92, 3.98, 3.35], [1.62, 3.5, 3.16], [5.02, 1.85, 2.04], [5.22, 3.6, 8.66], [3.64, 1.65, 5.18], [4.28, 8.34, 4.6], [8.46, 3.9, 2.86], [2.12, 7.93, 6.63], [0.9, 4.55, 7.04], [0.05, 0.21, 2.03], [6.89, 0.58, 3.48], [2.7, 8.44, 0.84], [1.02, 1.15, 7.71], [0.05, 6.86, 2.14], [6.12, 0.47, 1.87], [3.5, 1.85, 1.1], [3.82, 3.79, 7.46], [6.85, 6.61, 3.99], [7.25, 4.52, 6.41]], "C": [[4.21, 6.59, 8.14], [3.13, 5.45, 4.97], [0.41, 7.14, 8.73], [3.8, 5.62, 1.31], [8.58, 9.39, 0.04]], "Fe": [[0.62, 8.45, 0.49], [5.46, 5.75, 2.32], [9.08, 3.8, 5.86], [2.15, 0.51, 1.98], [4.37, 9.7, 0.93], [0.01, 3.01, 8.19], [3.72, 2.25, 8.89], [8.11, 2.27, 4.09], [2.03, 6.44, 1.16], [1.06, 8.44, 2.97], [3.28, 2.39, 3.15], [2.48, 7.51, 8.58], [1.27, 1.86, 4.55], [8.44, 8.66, 6.19], [8.97, 6.24, 0.37], [6.76, 4.57, 4.41], [6.64, 3.33, 2.18], [0.6, 8.95, 7.76], [5.43, 5.07, 7.14], [2.73, 9.71, 4.36], [2.14, 2.69, 6.62], [0.81, 8.95, 5.35], [8.77, 9.7, 3.88], [4.45, 3.72, 1.22], [2.8, 5.62, 6.86], [6.03, 1.96, 0.08], [4.85, 0.28, 3.5], [5.64, 2.3, 4.27], [7.97, 1.08, 1.46], [6.56, 9.03, 0.17], [6.06, 8.07, 2.52], [2.43, 0.28, 9.25], [0.39, 6.62, 6.73], [5.06, 0.05, 8.08], [6.09, 7.0, 8.43], [6.32, 8.45, 4.9], [0.16, 2.27, 2.3], [6.82, 0.79, 5.82], [2.48, 7.19, 4.8], [7.21, 6.57, 6.15], [6.55, 4.91, 0.04], [0.4, 4.89, 2.37], [7.16, 3.07, 7.86], [1.92, 3.34, 0.86], [3.67, 5.09, 9.18], [7.82, 0.53, 8.14], [5.03, 2.16, 6.81], [9.29, 1.31, 6.24], [1.01, 5.3, 9.01], [7.81, 5.79, 2.33], [9.03, 7.05, 4.24], [0.18, 1.13, 0.01], [4.56, 7.25, 0.47], [4.88, 6.27, 4.65], [3.04, 5.01, 3.05], [8.29, 7.83, 8.51], [8.35, 8.27, 1.77], [4.45, 7.84, 6.66], [3.53, 7.76, 2.68], [1.28, 4.86, 4.9], [2.78, 0.27, 6.81], [3.97, 3.82, 5.27], [8.73, 3.74, 0.63], [8.44, 5.21, 7.93]]}}, "density": {"method": "The volume that VASP's r²SCAN gave after the learned potential's quench.", "known_error": "Against 31 measured amorphous metals it was 3% high on average, and its root-mean-square error in a change was 9%.", "g_per_cm3": 7.06}}